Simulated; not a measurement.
{"formula": "Ca3La2Sb3O14", "space_group": "C2/m", "property": "orbital make-up of the electronic states", "method": {"name": "r²SCAN, with Löwdin's projections of the states", "program": "our DFT code", "known_error": "In our tests on 61 crystals, our DFT code and VASP agreed within 0.05 eV on a centre and 1 point on a share nine times in ten, but another choice of orbitals often changes a share by 10 to 60% of itself, and typically moves a centre by 0.1 eV, or by 0.3 for an early metal's d and 0.7 for a metal's p."}, "notes": ["Our DFT code projects the states on free atoms' orbitals, made orthogonal by Löwdin's method, and our own script averages over energy, so counts and shares are approximate.", "A shell's centre is the mean energy of the middle 80% of its filled states, over all its element's atoms, and its marks are the means around their 10% and 90% points. Its count includes its share of the bonds, so a formally empty shell has one too.", "What a shell has below the lowest energy that is counted, as in the 2s bands of N, O and F, is left out, so its count can be short.", "Energies are from the Fermi level, and states are counted down to −12 eV, or −17 for Sb 5s. A shell may have gaps between its marks, so its centre is a mean and needn't be a level. Weight in a distant band can pull a mark far out, and the centre too.", "Densities of states are of both spins, and are converged to about 5%, except beside narrow peaks and in dips. Those at the Fermi level are averaged over about 0.1 eV, so beside a steep edge they take in its tail.", "The rest of the states lies in shells that aren't named, such as most elements' outer s, or in no orbital, as between the atoms. Most metals' empty p shells aren't projected on, so their neighbours' counts and shares take in part of that weight.", "The empty d shell of Ca is projected on for the shares, and not for the counts.", "The d shells of Ca and La are wide enough to take in part of the neighbours' states, so their weight in the filled states and at the Fermi level can be too high.", "The f shell of La is empty in the free atom, so its count is mixed in from other states, and its weight in the filled states and at the Fermi level depends much on the projection.", "These states are calculated without spin–orbit coupling, which would split Sb 5p.", "The remaining notes are on the crystal's structure and ground state.", "Without a U, r²SCAN can turn an insulating oxide or halide with moments into a metal.", "r²SCAN can give a metal moments that are too large, or that the real one lacks, and can choose the wrong order."], "caution": "The crystal's structure or ground state is in some doubt; see the notes after the results.", "values": {"filled_shells": {"La 5d": {"electrons_per_atom": 1.1, "centre_eV": -1.98, "lower_mark_eV": -3.7, "upper_mark_eV": -0.8}, "La 4f": {"electrons_per_atom": 0.2, "centre_eV": -0.96, "lower_mark_eV": -2.7, "upper_mark_eV": -0.3}, "Sb 5s": {"electrons_per_atom": 0.7, "centre_eV": -7.6, "lower_mark_eV": -9.2, "upper_mark_eV": -5.0}, "Sb 5p": {"electrons_per_atom": 1.1, "centre_eV": -4.21, "lower_mark_eV": -6.3, "upper_mark_eV": -2.6}, "O 2p": {"electrons_per_atom": 5.0, "centre_eV": -1.73, "lower_mark_eV": -4.6, "upper_mark_eV": -0.4}}, "states_at_the_fermi_level_per_eV_per_atom": 0.29, "mean_states_per_eV_per_atom_in_ranges_from_the_fermi_level": {"−1.5 to 0 eV": 1.14, "−0.3 to 0 eV": 0.67, "0 to 0.3 eV": 0.16, "0 to 1.5 eV": 0.031}, "shares_at_the_fermi_level_percent": {"O 2p": 92, "Ca 3d": 2, "La 4f": 2, "La 5d": 1, "the rest": 3}, "states_at_the_fermi_level_per_eV_per_atom_of_its_element": {"Ca 3d": 0.044, "La 5d": 0.028, "La 4f": 0.061, "Sb 5s": 0.001, "Sb 5p": 0.003, "O 2p": 0.42}}, "structure": {"cell": {"a": 12.985, "b": 7.565, "c": 7.495, "beta": 125.04}, "sites": [["Ca", "2a", 0, 0, 0], ["Ca", "2b", 0, 0.5, 0], ["Ca", "2c", 0, 0, 0.5], ["La", "4f", 0.25, 0.25, 0.5], ["Sb", "2d", 0, 0.5, 0.5], ["Sb", "4e", 0.25, 0.25, 0], ["O", "4i", 0.1225, 0, 0.3785], ["O", "4i", 0.1917, 0, 0.906], ["O", "4i", 0.4078, 0, 0.634], ["O", "8j", 0.1151, 0.3006, 0.6838], ["O", "8j", 0.1355, 0.2628, 0.0874]], "relaxed_in": "r²SCAN", "starting_structure": "a calculated one from the Materials Project"}, "ground_state": {"method": "r²SCAN", "program": "our DFT code", "energy_above_hull_meV_per_atom": 47, "magnetic_order": "ferromagnetic", "kind_of_order_is_decided_in_this_method": false}, "notes_on_the_results": {"notes": ["Within 1.5 eV of the Fermi level the density of states, per eV and atom and averaged over about 0.1 eV, is highest (1.40) at −1.05 eV. It stays above half of that from −2.53 to −0.18 eV, which reaches beyond those 1.5 eV. Within 1.5 eV of the Fermi level it is lowest (0.000) at the upper end of that range.", "The remaining notes are on the crystal's structure and ground state.", "The magnetic order is undecided, since the lowest states are too close to rank with confidence.", "The ground state's Fermi level lies about 0.3 eV below a gap of about 3.1 eV, with 1 hole between them for every 22 atoms. A functional without exact exchange, or a high symmetry, can spread out a carrier that the real crystal traps."]}, "run_times": {"this_property": ["Our DFT code, r²SCAN single point with density of states, 2 runs (22 atoms, 6×6×6 k-mesh, 11×11×11 k-mesh for the density of states, spin-polarised): 3.2 to 4.3 min each on 16 vCPUs (AMD EPYC).", "Of these, the runs added for the analysis of the shells (methods run: r²SCAN) used 52 vCPU-minutes.", "Of these, the runs added for the analysis of the Fermi level (methods run: r²SCAN) used 69 vCPU-minutes.", "A calculation may also rest on runs that weren't added for it."]}}